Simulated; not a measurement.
{"material": "A free film of anatase (I4₁/amd) TiO2 with (101) faces, 6 layers of cations thick, in a 2×1 cell, at its crystal's own lattice, bare, doped with 1 × (1 La for Ti and 1 F for O) in the cell", "series": ["A free film of anatase (I4₁/amd) TiO2 with (101) faces, 6 layers of cations thick, in a 2×1 cell, at its crystal's own lattice, bare, doped with 1 × (a dopant's neutral group) in the cell. What changes is the dopant.", "A free film of TiO2, 6 layers of cations thick, with 4 in each, at its crystal's own lattice, doped with 1 × (1 La for Ti and 1 F for O) in the cell. What changes is the phase and its face."], "method": "Plane-wave PAW DFT in VASP 6.6.1, with static nuclei and a 600 eV cutoff, on a neutral periodic film of Ti23LaO47F with 14 Å of vacuum and a dipole correction. It was cut from the crystal's r²SCAN+rVV10 structure (indexed on a cell of 3.775, 3.775 and 9.530 Å at 90.0°, 90.0° and 90.0°), with a face of 7.549 × 5.462 Å at 69.8°. Energies are on a 1×3 k-mesh that is shifted off Γ. Levels are on a 2×2 one with Γ, which can miss a band's edge, and so are HSE06's energies, as differences from r²SCAN+rVV10's. One-shot HSE06 is HSE06's energy and levels on r²SCAN+rVV10's orbitals, without self-consistency. There is no vibrational energy, substrate or electrode. The cell has 24 cation sites, 4 in each layer, so the dopants aren't dilute. At each depth the learned potential PET-MAD, with an electrostatic term of ours, searched their sites and surroundings, from the undoped film's r²SCAN+rVV10 structure. The dopants stay in the named layers of cations, or for an anion beside them, and anything that only balances their charge may lie about a layer further. The middle is only 2 layers under a face's, so it isn't the bulk. It is both central layers, which dopants may share, so the sign of the vacuum's step there can depend on which the search took. r²SCAN+rVV10 relaxed the lowest few, with every atom free and steps from PET-MAD, and the other functionals' values are single points on the lowest that keeps the phase, or failing that the lowest. For the solution energy the undoped film takes up 1 cation of hexagonal La2O3 and 1 HF and gives off 1 cation of rutile TiO2 and 0.5 H2O, with molecules as free ones at 0 K. By our own mark, a doped film keeps its phase if the bonds of the half of its cations that lie furthest from the dopants are, as vectors, within 0.16 Å of the undoped film's on average.", "known_errors": ["r²SCAN+rVV10's segregation energies, against 4 estimated from annealed surfaces (Y in ZrO2 and Al2O3, Ca in MgO and Mg in Al2O3): 143% off on average (our mark is 50%), and 3 are too large in size; 4 of 4 have the right sign. This missed our marks. Their trends across dopants, and the solution energies, are unchecked.", "The crystals' ionisation energies in HSE06, one-shot or self-consistent, against 9 from photoemission on oxides and GaN: 7% off on average (our mark is 10%), and 3 are too large in size; the changes between them are 71% off (mark 50%), and 24 of 27 go the right way. This missed our marks.", "A search with twice the effort, from another seed, found a lower form, by over 0.05 eV a cell, in 3 of 35 of the dopants' depths that keep their phase. The largest gain was 1.05 eV a cell, or 70% of their mean solution energy.", "In PBEsol, Quantum ESPRESSO's energies for each area differ from VASP's by 1.1% on average, in 82 of our bare films.", "On average over the 83 of our bare TiO2 films that had both, one-shot HSE06 differs from self-consistent HSE06 by 1.2% in the energy for each area, -0.04 eV (-0.4%) in the ionisation energy and +0.40 eV (+10.1%) in the gap.", "All these functionals put the anatase, brookite and α-PbO₂-type crystals under rutile, but calorimetry has the first two 27 and 7 meV per cation over it (Ranade et al., 2002), so comparisons of TiO2's phases are biased against rutile.", "A dopant's own empty level may be further off. One-shot gaps are wider than self-consistent ones by 10% in TiO2, 32% in CeO2, and within 5% of them in our other compounds that had both.", "A doped film often has several nearly tied forms, and which is lowest can change the vacuum's step by 1 eV, or as much as its whole size."], "thickness_at_the_crystal's_density_nm": 2.11, "segregation_energy_eV_per_La": {"about": "The film's energy with the dopants there, over that with them in its middle.", "in the top layer": {"r²SCAN+rVV10": -1.793, "r²SCAN": -1.7, "PBEsol": -1.553, "LDA": -1.797, "one-shot HSE06": -1.673, "methods_agree_on_the_sign": "yes"}, "in the second layer": {"r²SCAN+rVV10": -0.239, "r²SCAN": -0.224, "PBEsol": -0.186, "LDA": -0.16, "one-shot HSE06": -0.208, "methods_agree_on_the_sign": "yes"}}, "about_the_edges": "Against the vacuum beside each face. The film's own edges are its last filled and first empty levels, wherever in the film they lie.", "the_undoped_film's_own_edges_eV": {"r²SCAN+rVV10": {"top": {"ionisation_energy": 7.69, "electron_affinity": 5.09}, "bottom": {"ionisation_energy": 7.7, "electron_affinity": 5.1}, "gap": 2.6}, "one-shot HSE06": {"top": {"ionisation_energy": 8.38, "electron_affinity": 4.27}, "bottom": {"ionisation_energy": 8.39, "electron_affinity": 4.28}, "gap": 4.11}}, "about_the_sites": "Coordinations are Hoppe's effective ones, with their weighted bond lengths, and charges are Bader's.", "with_the_dopants": {"in the top layer": {"search": "PET-MAD relaxed 573 starts, of which 0 left the phase, and r²SCAN+rVV10 relaxed 1. Of PET-MAD's starts, 1 came from the forms that like dopants or hosts take.", "r²SCAN+rVV10_change_in_the_bonds_far_from_them_A": 0.01, "that_change_in_each_layer_from_the_top_A": [0.37, 0.1, 0.04, 0.02, 0.01, 0.01], "solution_energy_eV_per_La": {"r²SCAN+rVV10": -0.857, "r²SCAN": -0.812, "PBEsol": -0.689, "LDA": -0.943, "one-shot HSE06": -0.758, "methods_agree_on_the_sign": "yes"}, "change_from_the_undoped_film_in_the_top's_vacuum_over_the_bottom's_eV": {"r²SCAN+rVV10": -2.03, "r²SCAN": -2.03, "PBEsol": -1.93, "LDA": -1.93}, "the_film's_own_edges_eV": {"r²SCAN+rVV10": {"top": {"ionisation_energy": 5.62, "electron_affinity": 3.02}, "bottom": {"ionisation_energy": 7.65, "electron_affinity": 5.05}, "gap": 2.6}, "one-shot HSE06": {"top": {"ionisation_energy": 6.31, "electron_affinity": 2.2}, "bottom": {"ionisation_energy": 8.35, "electron_affinity": 4.24}, "gap": 4.11}}, "r²SCAN+rVV10_sites": [{"what": "La", "depth_under_the_top_layer_A": -0.95, "coordination": 4.8, "bond_A": 2.289, "bader_charge_e": 2.21}, {"what": "F", "depth_under_the_top_layer_A": -1.34, "distances_to_those_before_A": [2.27], "as": "1 F on 2 cations at 2.20 Å, -0.79 e"}]}, "in the second layer": {"search": "PET-MAD relaxed 573 starts, of which 0 left the phase, and r²SCAN+rVV10 relaxed 2. Of PET-MAD's starts, 1 came from the forms that like dopants or hosts take. The others ended +0.28 eV from this one.", "r²SCAN+rVV10_change_in_the_bonds_far_from_them_A": 0.02, "that_change_in_each_layer_from_the_top_A": [0.31, 0.36, 0.09, 0.04, 0.02, 0.01], "solution_energy_eV_per_La": {"r²SCAN+rVV10": 0.698, "r²SCAN": 0.664, "PBEsol": 0.678, "LDA": 0.693, "one-shot HSE06": 0.707, "methods_agree_on_the_sign": "yes"}, "change_from_the_undoped_film_in_the_top's_vacuum_over_the_bottom's_eV": {"r²SCAN+rVV10": -0.65, "r²SCAN": -0.65, "PBEsol": -0.59, "LDA": -0.58}, "the_film's_own_edges_eV": {"r²SCAN+rVV10": {"top": {"ionisation_energy": 7.02, "electron_affinity": 4.52}, "bottom": {"ionisation_energy": 7.67, "electron_affinity": 5.17}, "gap": 2.5}, "one-shot HSE06": {"top": {"ionisation_energy": 7.71, "electron_affinity": 3.61}, "bottom": {"ionisation_energy": 8.37, "electron_affinity": 4.26}, "gap": 4.1}}, "r²SCAN+rVV10_sites": [{"what": "La", "depth_under_the_top_layer_A": 3.12, "coordination": 5.8, "bond_A": 2.308, "bader_charge_e": 2.22}, {"what": "F", "depth_under_the_top_layer_A": 2.65, "distances_to_those_before_A": [2.31], "as": "1 F on 2 cations at 2.20 Å, -0.79 e"}]}, "in the middle": {"search": "PET-MAD relaxed 587 starts, of which 0 left the phase, and r²SCAN+rVV10 relaxed 3. Of PET-MAD's starts, 1 came from the forms that like dopants or hosts take. The others ended +0.00 and +0.01 eV from this one.", "r²SCAN+rVV10_change_in_the_bonds_far_from_them_A": 0.04, "that_change_in_each_layer_from_the_top_A": [0.02, 0.04, 0.11, 0.34, 0.15, 0.06], "solution_energy_eV_per_La": {"r²SCAN+rVV10": 0.937, "r²SCAN": 0.888, "PBEsol": 0.864, "LDA": 0.854, "one-shot HSE06": 0.915, "methods_agree_on_the_sign": "yes"}, "change_from_the_undoped_film_in_the_top's_vacuum_over_the_bottom's_eV": {"r²SCAN+rVV10": 0.06, "r²SCAN": 0.06, "PBEsol": 0.04, "LDA": 0.04}, "the_film's_own_edges_eV": {"r²SCAN+rVV10": {"top": {"ionisation_energy": 7.61, "electron_affinity": 4.94}, "bottom": {"ionisation_energy": 7.56, "electron_affinity": 4.89}, "gap": 2.67}, "one-shot HSE06": {"top": {"ionisation_energy": 8.3, "electron_affinity": 4.11}, "bottom": {"ionisation_energy": 8.26, "electron_affinity": 4.06}, "gap": 4.19}}, "r²SCAN+rVV10_sites": [{"what": "La", "depth_under_the_top_layer_A": 11.3, "coordination": 5.7, "bond_A": 2.289, "bader_charge_e": 2.21}, {"what": "F", "depth_under_the_top_layer_A": 12.45, "distances_to_those_before_A": [2.32], "as": "1 F on 2 cations at 2.21 Å, -0.79 e"}]}}, "r²SCAN+rVV10_structure_with_the_dopants_in_the_top_layer": {"cell_A": [[7.549, 0.0, 0.0], [1.887, 5.125, 0.0], [0.0, 0.0, 34.1]], "fractional_positions": {"F": "0.1574 0.4276 0.7954", "O": "0.6756 0.2825 0.7862; 0.5709 0.8316 0.7774; 0.0080 0.8865 0.7662; 0.3549 0.6079 0.7444; 0.8538 0.5869 0.7394; 0.2097 0.2044 0.7212; 0.6927 0.1632 0.7158; 0.5972 0.6064 0.6838; 0.1021 0.6238 0.6834; 0.9552 0.1845 0.6592; 0.4537 0.1838 0.6571; 0.2760 0.8995 0.6415; 0.7775 0.8953 0.6403; 0.1319 0.4664 0.6157; 0.6356 0.4641 0.6144; 0.5273 0.8878 0.5809; 0.0307 0.8903 0.5808; 0.3863 0.4573 0.5552; 0.8859 0.4590 0.5548; 0.2077 0.1713 0.5381; 0.7086 0.1696 0.5380; 0.0656 0.7401 0.5122; 0.5653 0.7404 0.5119; 0.4595 0.1648 0.4782; 0.9597 0.1649 0.4782; 0.8169 0.7352 0.4520; 0.3171 0.7350 0.4520; 0.1391 0.4462 0.4355; 0.6394 0.4463 0.4354; 0.9960 0.0188 0.4092; 0.4962 0.0189 0.4091; 0.3894 0.4455 0.3758; 0.8897 0.4457 0.3758; 0.2464 0.0190 0.3492; 0.7462 0.0192 0.3491; 0.5692 0.7278 0.3330; 0.0690 0.7279 0.3330; 0.9244 0.3071 0.3060; 0.4244 0.3071 0.3059; 0.3150 0.7452 0.2740; 0.8148 0.7453 0.2740; 0.1737 0.3107 0.2458; 0.6737 0.3108 0.2458; 0.9944 0.0277 0.2236; 0.4945 0.0277 0.2236; 0.8475 0.6154 0.2046; 0.3475 0.6156 0.2046", "La": "0.2560 0.9924 0.7839", "Ti": "0.7529 0.9671 0.7597; 0.6228 0.5117 0.7446; 0.1174 0.5578 0.7361; 0.1893 0.2522 0.6638; 0.6851 0.2638 0.6603; 0.5466 0.8189 0.6384; 0.0432 0.8274 0.6355; 0.1185 0.5278 0.5595; 0.6173 0.5342 0.5582; 0.4772 0.0955 0.5349; 0.9760 0.0969 0.5336; 0.0491 0.8060 0.4558; 0.5486 0.8092 0.4554; 0.4084 0.3705 0.4323; 0.9078 0.3706 0.4318; 0.9784 0.0904 0.3519; 0.4783 0.0916 0.3518; 0.3390 0.6486 0.3306; 0.8388 0.6485 0.3304; 0.9051 0.3854 0.2461; 0.4051 0.3857 0.2461; 0.2694 0.9277 0.2299; 0.7694 0.9276 0.2298"}}, "run_times": ["a crystal's r²SCAN+rVV10 relaxation in VASP, with steps from PET-MAD, 3 runs (5 to 6 atoms): 218 to 442 s each on 8 vCPUs (AMD EPYC, Intel Xeon).", "a search of the faces with the learned potential PET-MAD, 4 runs (36 to 72 atoms): 168 to 471 s each on 16 vCPUs (AMD EPYC, Intel Xeon).", "a film's r²SCAN+rVV10 relaxation in VASP, with steps from PET-MAD (36 atoms): 1,035 s on 16 vCPUs (AMD EPYC).", "a film's r²SCAN+rVV10 relaxation in VASP, with steps from PET-MAD, 7 runs (72 atoms): 1,272 to 2,110 s each on 32 vCPUs (AMD EPYC, Intel Xeon).", "a search of the dopants' sites with the learned potential PET-MAD, 12 runs (72 atoms): 181 to 333 s each on 32 vCPUs (AMD EPYC, Intel Xeon).", "a search of the dopants' sites with the learned potential PET-MAD, 3 runs (72 atoms): 22 to 44 s each on 8 vCPUs (AMD EPYC, Intel Xeon).", "a film's single points in VASP, in r²SCAN+rVV10, r²SCAN, PBEsol and the LDA, with Bader's charges by critic2, 4 runs (72 atoms): 1,925 to 3,376 s each on 32 vCPUs (AMD EPYC, Intel Xeon).", "a film's one-shot HSE06 single point in VASP, after one in r²SCAN+rVV10, 4 runs (72 atoms): 1,336 to 2,042 s each on 32 vCPUs (AMD EPYC, Intel Xeon).", "a crystal's single points in VASP, in r²SCAN+rVV10, r²SCAN, PBEsol and the LDA, with Bader's charges by critic2, 3 runs (5 to 12 atoms): 170 to 297 s each on 8 vCPUs (AMD EPYC).", "a crystal's one-shot HSE06 single point in VASP, after one in r²SCAN+rVV10, 3 runs (5 to 12 atoms): 133 to 351 s each on 8 vCPUs (AMD EPYC, Intel Xeon).", "a molecule's r²SCAN+rVV10 relaxation in VASP, and its single points in the other functionals, 2 runs (2 to 3 atoms): 457 to 496 s each on 16 vCPUs (AMD EPYC)."]}